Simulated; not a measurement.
{"film": "hydrogenated amorphous carbon (a-C:H) with 36% H", "gas": "O₂", "method": "Plane-wave PAW DFT in VASP 6.6.1, at Γ, in fixed periodic cells with one neutral molecule or atom of the gas. The learned potential PET-MAD-S 1.6, with D3, proposed the sites and paths, and chose the optimiser's steps. It knows no spin, so it was shown N₂ in place of O₂. The search can therefore miss places where O₂ takes an electron from the film or reacts with it. Any structure here was then relaxed on r²SCAN+rVV10's own forces, with a cutoff of 400 eV and VASP's standard PAW datasets for most non-metals. Those settings also gave the vibrations, and leave multiple bonds such as N₂'s about 1% too long. Energies are single points at those structures, with more accurate datasets and a cutoff of 600 eV, in r²SCAN+rVV10, rev-vdW-DF2, PBE0-D3(BJ) and r²SCAN. The last lacks long-range dispersion, and any of them may prefer another site or path than the first's. O₂ is held in its triplet. Energies have no zero-point or thermal term, unless they say so.", "cells": "The film is modelled by 5 periodic cells, with no surface, which were chosen from 12 for a low energy and a wide gap. Each was built from chosen groups, with no dangling bond, by Wooten, Winer and Weaire's bond switching on our own rough springs, at a chosen 1.75 g/cm³, so its chemistry is assumed, and a deposited film has more defects. The learned potential PET-MAD-S 1.6 then relaxed each, with or without a brief anneal, and kept whichever of 20 or more local disturbances lowered it, and r²SCAN+rVV10 relaxed it to zero stress. This case tried 5 of them, with their atoms relaxed again in VASP.", "check_against_measurements": "This case has no verdict of its own. r²SCAN+rVV10's medians, with zero-point energy, were compared with measurements by marks that were set beforehand. Plain, melt-quenched amorphous SiO₂ passes, against silica glass. For He, Ne, H₂, O₂, Ar and N₂ the barriers to diffusion are off by 0.11 eV (14%) on average, and the permeabilities, at 200 to 1,000 °C, by a factor of 5. With Kr too, the permeabilities' activation energies are off by 0.16 eV (19%). Ar's barriers are too high, and O₂'s and N₂'s too low. SiO₂ of ordinary density that was built by bond switching is too open: its permeabilities are about 30 times too high, and their activation energies just miss their mark of 25%. A looser set of four barriers to diffusion, whose real films may differ from these cells, is off by 44%, and misses its mark of 35%. He's in amorphous ZrSiO₄ is within 1%, and water's is too low by under 10% in SiO₂ and by about a quarter in porous SiCOH, but H₂'s in hydrogenated carbon is six times too high. Against membranes that probably have pores or defects, with no mark, the activation energies of He and H₂ in SiC:H are six to eight times too high, and in the most methylated SiCOH, He's is about 20% too high and CO₂'s a third of the measured one. So a deposited film may pass a gas far more easily than these cells do.", "known_errors": "These are of the barrier to permeation in r²SCAN+rVV10, with percentages of the values' mean size. A case's cells scatter by 0.42 eV (37%) on average, as a standard deviation, so a median of five is itself rough. In cells of 22 films, nearly all of light elements, eight k-points or single points in a second code (our DFT code) each moved it by under 0.01 eV (under 1%) on average. Relaxing at the final settings moved it by 0.02 eV (1%), mostly through one cell that fell by a fifth. In the learned potential, eight copies of the cell with one molecule lowered it by 0.04 eV (3%) on average, and by up to 0.12 eV, in the 20 that converged. A harder search from another seed gave the same value, to 0.03 eV, in 24 of 28 cells, a lower one in two, a higher one in one, and no path in one. ", "film_alone": {"atoms_in_a_cell": {"C": 96, "H": 54}, "density_g_per_cm3": 1.79, "median_gap_at_Γ_eV": {"r²SCAN+rVV10": 2.04, "rev-vdW-DF2": 1.89, "PBE0-D3(BJ)": 3.52, "r²SCAN": 2.05}}, "definitions": "A cell's path is the lowest that was found on which the gas can go on without end, in any one direction, through the periodic film. A window is a narrow place between two voids, and a top is a maximum of the energy along a path. The barrier to permeation is the highest top's energy minus the free gas's, and is negative where the whole path lies below that. The barrier to diffusion is that top's energy minus the cell's lowest site's, for a gas that has come to equilibrium among the sites. The gas has to stay whole, with no new covalent bond, though it may bind to a metal's ion, and H₂O, NH₃, HF and H₂ to any cation. Nothing here includes pinholes, cracks, grain boundaries, pores wider than a cell or transport after a reaction, any of which can carry far more in a real film. The potential searched the windows, dropping any hop in which the gas reacts, and it alone shows that a path joins up. DFT converged those of its tops that could be the highest, and their rivals, and then relaxed to both sides of the highest. A ring is a loop of the film's bonds at that top. The gas is followed in straight lines from the top to the minima on both sides, and may cross the smallest ring well before or after the top, which counts only if that ring is still whole. A larger ring is also named if one was found around the gas at the top. A top's lowest vibration is taken for the one along the path, and is left out. The gas's vibrations are harmonic, with the film held. One whose force constant is negative or under 0.05 eV/Å² is listed as soft, and is raised to that wherever it's used. The film's strain energy is that of its atoms as they stand, with the gas taken away, minus the relaxed film's. Two of the film's atoms count as bonded up to 0.33 Å beyond their covalent radii's sum, but not a metal to a metal, Si or Ge, nor two cations that only share an edge. A bond is listed as broken or made only if their distance also changes by more than 0.5 Å.", "cells_with_a_value": 5, "doubts": ["Some of these results are doubtful; see the notes after them."], "median_barrier_to_permeation_eV": {"r²SCAN+rVV10": 1.27, "rev-vdW-DF2": 1.27, "PBE0-D3(BJ)": 1.54, "r²SCAN": 1.55}, "methods_with_dispersion_agree_on_that": {"on_the_sign": true, "spread_eV": 0.27, "as_a_percent_of_r²SCAN+rVV10's": 21}, "median_barrier_to_diffusion_eV": {"r²SCAN+rVV10": 1.33, "rev-vdW-DF2": 1.4, "PBE0-D3(BJ)": 1.35, "r²SCAN": 1.34}, "r²SCAN+rVV10's_medians_with_the_gas's_zero-point_energy_eV": {"permeation": 1.32, "diffusion": 1.34}, "rough_permeability": {"about": "By transition-state theory at each cell's highest top alone: (kT/h) × (q_top/q_gas) × exp(−E/kT) × L²/(3V) ÷ RT. E is the barrier to permeation with no zero-point energy, L the path's repeat and V the cell's volume. q_top is the partition function of the gas's vibrations there, less the lowest, and q_gas the free ideal gas's in a unit volume, both from the bottoms of their wells. Every method takes r²SCAN+rVV10's vibrations. For a dilute gas, the flux through a film is this times the difference in pressure, divided by the thickness. It leaves out other paths and tops, tunnelling, the film's own motion and any change in the film on heating. It's therefore uncertain by a power of ten at best, and by many where the barrier is high, the film is cold or the cells differ. At 25 °C the median cell's lowest site would be half full at about 1e5 Pa, above which the gas isn't dilute and this may not hold.", "median_log10_of_mol_per_m_s_Pa": {"25 °C": {"r²SCAN+rVV10": -37.4, "rev-vdW-DF2": -37.3, "PBE0-D3(BJ)": -42.0, "r²SCAN": -42.1}, "200 °C": {"r²SCAN+rVV10": -29.2, "rev-vdW-DF2": -29.1, "PBE0-D3(BJ)": -32.1, "r²SCAN": -32.1}, "400 °C": {"r²SCAN+rVV10": -25.0, "rev-vdW-DF2": -24.9, "PBE0-D3(BJ)": -27.0, "r²SCAN": -27.0}}, "r²SCAN+rVV10's_in_each_cell": {"25 °C": [-39.4, -29.6, -44.2, -37.4, -31.9], "200 °C": [-30.6, -24.2, -33.7, -29.2, -25.7], "400 °C": [-26.1, -21.4, -28.2, -25.0, -22.4]}}, "by_cell": {"cell 1": {"search": "The potential tried 72 windows and relaxed 27 hops among 14 sites, in 23,263 force calls. The path repeats after 10.3 Å. DFT was run at 1 of its 5 tops, and at 0 of rival paths.", "highest_top": {"energy_above_the_free_gas_eV": {"r²SCAN+rVV10": 1.36, "rev-vdW-DF2": 1.33, "PBE0-D3(BJ)": 1.68, "r²SCAN": 1.66}, "r²SCAN+rVV10": {"it_is": "a converged saddle", "zero-point_energy_above_the_free_gas's_eV": 0.05, "gas's_wavenumbers_per_cm": [200, 220, 270, 330, 1380], "gas's_bonds_Å": [1.25], "nearest_contacts_Å": "O···H 1.96, O···H 2.04, O···H 2.14, O···H 2.21, O···H 2.29, O···H 2.43", "gas's_Bader_charge": -0.26, "gas's_share_of_its_free_spin": 0.86, "from_its_centre_to_the_untouched_film's_nearest_atom_Å": 1.63, "film's_largest_move_Å": "H 0.64", "film's_strain_energy_eV": 0.56, "film's_bonds_changed": "none", "gas's_atoms_from_its_centre_Å": "O -0.46 -0.33 0.26; O 0.46 0.33 -0.26", "film's_atoms_within_4_Å_of_that_centre": "H 0.13 0.86 1.81; H 0.86 -1.40 1.24; H -0.95 1.87 0.70; H -2.20 -0.19 -1.08; C -1.70 0.51 -1.74; C 1.90 -1.10 1.21; C -0.53 0.06 -2.47; H -1.90 -0.28 1.85; C 0.10 -1.16 -2.61; H 0.66 2.75 -0.40; C 2.63 -1.45 0.16; C -0.18 -2.39 -1.89; C 0.28 1.12 2.84; C 0.78 -2.79 -1.02; C -1.94 1.83 -1.64; C -1.87 2.40 0.89; C 0.25 1.05 -3.16; C 2.21 -2.32 -1.03; H -0.67 -1.86 2.78; C -2.15 0.43 2.64; C 2.40 -0.46 2.46; H 0.20 2.22 2.87; H -3.01 -2.07 -0.21; C -2.69 2.46 -0.45; C 1.77 0.82 3.13; H 0.58 -3.65 -0.40; C -2.58 1.77 2.07; C 1.40 -1.05 -3.36; C -0.94 0.60 3.65; H 0.86 -3.26 1.79; H 3.68 -1.16 0.17; C 1.61 0.51 -3.50; C 2.82 0.72 -2.58; C 2.58 -1.65 -2.45; C 0.64 3.85 -0.44; H 2.32 1.69 2.76"}}, "barrier_to_diffusion_eV": {"r²SCAN+rVV10": 1.64, "rev-vdW-DF2": 1.56, "PBE0-D3(BJ)": 1.75, "r²SCAN": 1.67}, "the_step_across_that_top_in_r²SCAN+rVV10": {"gas's_move_Å": 4.8, "film's_largest_move_Å": 0.3, "smallest_ring_found_that_the_gas_passes_through": "C₁₇", "top_above_the_minima_on_its_two_sides,_at_the_relaxations'_settings_eV": [1.17, 0.72]}}, "cell 2": {"search": "The potential tried 73 windows and relaxed 28 hops among 18 sites, in 29,047 force calls. The path repeats after 18.3 Å. DFT was run at 3 of its 9 tops, and at 2 of rival paths.", "highest_top": {"energy_above_the_free_gas_eV": {"r²SCAN+rVV10": 0.81, "rev-vdW-DF2": 0.86, "PBE0-D3(BJ)": 1.0, "r²SCAN": 1.07}, "r²SCAN+rVV10": {"it_is": "a converged saddle", "zero-point_energy_above_the_free_gas's_eV": 0.04, "gas's_wavenumbers_per_cm": [190, 200, 280, 310, 1380], "gas's_bonds_Å": [1.242], "nearest_contacts_Å": "O···H 1.86, O···H 1.92, O···H 1.97, O···H 2.01, O···H 2.16, O···H 2.26", "gas's_Bader_charge": -0.18, "gas's_share_of_its_free_spin": 0.9, "from_its_centre_to_the_untouched_film's_nearest_atom_Å": 1.8, "film's_largest_move_Å": "H 0.28", "film's_strain_energy_eV": 0.22, "film's_bonds_changed": "none", "gas's_atoms_from_its_centre_Å": "O 0.58 0.16 0.17; O -0.58 -0.16 -0.17", "film's_atoms_within_4_Å_of_that_centre": "H -1.12 0.83 1.49; H 1.28 -1.55 0.42; H 0.73 1.95 -0.49; H -0.25 -1.62 -1.44; H 0.00 0.47 -2.27; H -1.58 1.74 -0.42; H -0.11 -0.21 2.49; C -0.82 0.62 2.51; C 0.25 2.42 -1.36; C 1.25 -2.51 -0.09; C 0.32 -2.54 -1.28; H -0.56 -2.10 1.89; C 0.46 1.40 -2.61; C -1.22 2.63 -0.96; H 0.69 2.14 2.34; H 1.37 -1.09 -2.80; H -1.91 0.82 -2.75; C -0.14 1.89 3.01; H 0.90 -2.70 -2.19; H -2.17 -2.89 0.35; H -2.34 -2.43 -1.37; C 0.07 -2.95 2.16; H -1.24 3.46 -0.25; H 3.50 -0.57 -1.32; C 0.75 -3.60 0.93; C 1.78 0.92 -3.26; H 3.73 1.05 0.18; C -0.63 -3.68 -1.06; C -2.04 -3.24 -0.69; C -2.10 0.26 3.29; H -1.59 3.05 1.93; C 2.00 -0.42 -3.37; C 2.66 -2.90 -0.45"}}, "barrier_to_diffusion_eV": {"r²SCAN+rVV10": 1.19, "rev-vdW-DF2": 1.26, "PBE0-D3(BJ)": 1.18, "r²SCAN": 1.2}, "the_step_across_that_top_in_r²SCAN+rVV10": {"gas's_move_Å": 4.9, "film's_largest_move_Å": 0.7, "smallest_ring_found_that_the_gas_passes_through": "our search found none, but can miss a large one", "top_above_the_minima_on_its_two_sides,_at_the_relaxations'_settings_eV": [0.67, 0.7]}}, "cell 3": {"search": "The potential tried 71 windows and relaxed 14 hops among 17 sites, in 18,147 force calls. The path repeats after 10.3 Å. DFT was run at 1 of its 2 tops, and at 0 of rival paths.", "highest_top": {"energy_above_the_free_gas_eV": {"r²SCAN+rVV10": 1.64, "rev-vdW-DF2": 1.68, "PBE0-D3(BJ)": 1.87, "r²SCAN": 1.92}, "r²SCAN+rVV10": {"it_is": "a converged saddle", "zero-point_energy_above_the_free_gas's_eV": 0.05, "gas's_wavenumbers_per_cm": [150, 210, 320, 400, 1430], "gas's_bonds_Å": [1.243], "nearest_contacts_Å": "O···H 1.70, O···H 1.92, O···H 2.05, O···H 2.21, O···C 2.41, O···H 2.45", "gas's_Bader_charge": -0.2, "gas's_share_of_its_free_spin": 0.89, "from_its_centre_to_the_untouched_film's_nearest_atom_Å": 1.43, "film's_largest_move_Å": "H 0.75", "film's_strain_energy_eV": 0.49, "film's_bonds_changed": "none", "gas's_atoms_from_its_centre_Å": "O 0.58 0.19 0.11; O -0.58 -0.19 -0.11", "film's_atoms_within_4_Å_of_that_centre": "H -0.67 -1.80 0.43; H -0.82 1.22 1.36; H 1.52 -1.39 -0.45; H 0.05 -0.79 2.03; C 0.01 1.83 -1.55; C -1.01 2.13 0.84; C -0.82 2.34 -0.48; C 1.10 -2.39 -0.54; C -0.04 -2.68 0.46; C -0.13 1.01 -2.59; H -0.39 -1.94 -2.02; H -2.05 0.40 -1.98; C 0.62 -1.54 2.58; C -1.38 0.21 -2.81; H -1.11 0.59 2.90; H -1.22 -0.87 -2.86; C 0.38 -2.68 -1.84; H 1.99 2.54 -1.19; H 2.65 -1.37 1.78; C 0.20 -2.90 1.93; C 1.09 2.86 -1.74; H 2.12 -0.09 2.83; H -1.87 -2.35 1.93; C 2.07 -1.17 2.68; H 1.94 -3.08 -0.46; H 1.88 0.69 -3.08; H 0.79 3.11 2.08; C 1.07 1.27 -3.54; C -0.96 -3.80 -0.12; H -1.95 -3.38 -0.34; H 1.69 3.49 0.59; C -1.34 3.34 1.64"}}, "barrier_to_diffusion_eV": {"r²SCAN+rVV10": 1.96, "rev-vdW-DF2": 2.01, "PBE0-D3(BJ)": 2.07, "r²SCAN": 2.0}, "the_step_across_that_top_in_r²SCAN+rVV10": {"gas's_move_Å": 6.9, "film's_largest_move_Å": 0.1, "smallest_ring_found_that_the_gas_passes_through": "C₂₆", "top_above_the_minima_on_its_two_sides,_at_the_relaxations'_settings_eV": [1.95, 1.65]}}, "cell 4": {"search": "The potential tried 71 windows and relaxed 18 hops among 14 sites, in 22,346 force calls. The path repeats after 14.4 Å. DFT was run at 2 of its 5 tops, and at 0 of rival paths.", "highest_top": {"energy_above_the_free_gas_eV": {"r²SCAN+rVV10": 1.27, "rev-vdW-DF2": 1.27, "PBE0-D3(BJ)": 1.54, "r²SCAN": 1.55}, "r²SCAN+rVV10": {"it_is": "the highest of a few structures that were relaxed across the path, as no saddle converged near the proposed one", "zero-point_energy_above_the_free_gas's_eV": 0.04, "gas's_wavenumbers_per_cm": [160, 200, 260, 320, 1410], "gas's_bonds_Å": [1.246], "nearest_contacts_Å": "O···H 2.02, O···H 2.03, O···H 2.14, O···H 2.18, O···H 2.22, O···C 2.47", "gas's_Bader_charge": -0.23, "gas's_share_of_its_free_spin": 0.87, "from_its_centre_to_the_untouched_film's_nearest_atom_Å": 1.54, "film's_largest_move_Å": "H 0.69", "film's_strain_energy_eV": 0.62, "film's_bonds_changed": "none", "gas's_atoms_from_its_centre_Å": "O -0.42 0.24 -0.39; O 0.42 -0.24 0.39", "film's_atoms_within_4_Å_of_that_centre": "H -0.93 -1.88 0.12; H 0.99 1.58 1.09; H -1.66 0.95 1.03; H 1.05 1.72 -1.02; C -0.95 -2.13 1.17; C 0.59 -0.95 -2.46; H -1.98 -0.35 -1.85; C 1.87 1.28 -1.57; C 1.14 -1.94 -1.75; C 1.98 1.47 1.51; H 2.07 -1.73 -1.21; C -1.87 1.98 1.24; C 1.41 0.33 -2.69; C 2.92 0.68 -0.67; C -1.74 -1.56 2.10; H -2.41 -0.71 1.97; C 3.01 1.06 0.73; H -0.06 3.02 1.27; H -0.22 1.22 3.09; H -0.27 -3.33 -1.01; C -0.62 -1.12 -3.32; C -1.99 -0.58 -2.92; C -0.91 2.87 1.95; H 0.87 0.93 -3.43; H -3.45 -1.09 -0.59; C -0.19 -3.21 1.78; C 0.63 -3.32 -1.62; H 2.37 2.12 -2.09; H -1.65 1.51 -3.18; H 2.13 -0.36 3.36"}}, "barrier_to_diffusion_eV": {"r²SCAN+rVV10": 1.33, "rev-vdW-DF2": 1.34, "PBE0-D3(BJ)": 1.28, "r²SCAN": 1.29}, "the_step_across_that_top_in_r²SCAN+rVV10": {"gas's_move_Å": 7.9, "film's_largest_move_Å": 0.2, "smallest_ring_found_that_the_gas_passes_through": "C₂₁", "larger_ring_found_around_the_gas_at_the_top": "C₂₃", "top_above_the_minima_on_its_two_sides,_at_the_relaxations'_settings_eV": [1.31, 1.34]}}, "cell 5": {"search": "The potential tried 71 windows and relaxed 13 hops among 23 sites, in 15,834 force calls. The path repeats after 10.6 Å. DFT was run at 1 of its 5 tops, and at 0 of rival paths.", "highest_top": {"energy_above_the_free_gas_eV": {"r²SCAN+rVV10": 0.95, "rev-vdW-DF2": 1.01, "PBE0-D3(BJ)": 1.12, "r²SCAN": 1.21}, "r²SCAN+rVV10": {"it_is": "a converged saddle", "zero-point_energy_above_the_free_gas's_eV": 0.04, "gas's_wavenumbers_per_cm": [120, 150, 200, 300, 1480], "gas's_bonds_Å": [1.235], "nearest_contacts_Å": "O···H 1.94, O···H 2.05, O···H 2.42, O···H 2.48, O···H 2.48, O···C 2.52", "gas's_Bader_charge": -0.14, "gas's_share_of_its_free_spin": 0.93, "from_its_centre_to_the_untouched_film's_nearest_atom_Å": 1.44, "film's_largest_move_Å": "H 0.66", "film's_strain_energy_eV": 0.46, "film's_bonds_changed": "none", "gas's_atoms_from_its_centre_Å": "O -0.52 0.31 -0.11; O 0.52 -0.31 0.11", "film's_atoms_within_4_Å_of_that_centre": "H -0.50 -1.70 -0.99; H 1.63 0.99 -0.79; H -0.08 -0.79 2.40; C -0.79 -1.47 1.93; C 1.25 1.84 -1.33; H 2.15 0.97 1.49; H -1.71 1.07 1.92; C -2.05 -1.03 1.72; C 1.53 1.77 1.88; C -0.21 -2.59 -1.52; C 0.98 2.87 -0.52; C -0.32 -2.73 1.46; C 1.16 2.89 0.99; H -3.22 0.85 -0.12; C -2.43 0.32 2.29; H -0.93 3.26 0.70; C 1.43 1.61 -2.82; H 2.04 0.70 -2.83; H -0.59 2.73 2.28; C -0.21 3.38 1.50; C 0.03 -2.47 -2.85; C -3.01 -1.97 1.19; C -1.19 -3.61 0.61; C -0.02 -1.25 -3.64; C 0.86 -3.30 1.83; H 1.12 -1.82 3.26; C 1.31 1.88 3.21; H -1.30 3.30 -1.76; C -0.38 -3.90 -0.74; C -1.28 -0.43 -3.76"}}, "barrier_to_diffusion_eV": {"r²SCAN+rVV10": 1.31, "rev-vdW-DF2": 1.4, "PBE0-D3(BJ)": 1.35, "r²SCAN": 1.34}, "the_step_across_that_top_in_r²SCAN+rVV10": {"gas's_move_Å": 5.3, "film's_largest_move_Å": 0.4, "smallest_ring_found_that_the_gas_passes_through": "C₂₁", "top_above_the_minima_on_its_two_sides,_at_the_relaxations'_settings_eV": [0.94, 1.31]}}}, "notes_on_the_results": {"doubts": ["The search in cell 1 stopped at its limit, so a lower path is more likely to have been missed there.", "At cell 2's highest top, r²SCAN+rVV10's gap is only 0.05 eV, so another electronic state may be lower.", "The search in cell 2 stopped at its limit, so a lower path is more likely to have been missed there.", "At cell 3's lowest site, r²SCAN+rVV10's gap is only 0.15 eV, so another electronic state may be lower.", "At cell 5's lowest site, r²SCAN+rVV10's gap is only 0.19 eV, so another electronic state may be lower."]}, "run_times": ["r²SCAN+rVV10 relaxation and vibrations of the free gas, in VASP (2 atoms): 442 s on 16 vCPUs (AMD EPYC).", "single points in r²SCAN+rVV10, then rev-vdW-DF2, then r²SCAN, then PBE0-D3(BJ), in VASP, 16 runs (2 to 152 atoms): 340 to 3,625 s each on 16 vCPUs (AMD EPYC, Intel Xeon).", "r²SCAN+rVV10 relaxation of the film alone, in VASP, 9 runs (150 atoms): 154 to 274 s each on 16 vCPUs (AMD EPYC, Intel Xeon).", "the search for sites and paths with the learned potential PET-MAD-S 1.6, 5 runs (152 atoms): 4,060 to 10,696 s each on 16 vCPUs (AMD EPYC).", "r²SCAN+rVV10 relaxation of the gas at a site, in VASP, 12 runs (152 atoms): 361 to 1,982 s each on 16 vCPUs (AMD EPYC, Intel Xeon).", "r²SCAN+rVV10 search for the saddle at a top, in VASP, 10 runs (152 atoms): 653 to 6,496 s each on 16 vCPUs (AMD EPYC, Intel Xeon).", "r²SCAN+rVV10 relaxations from both sides of the highest top, in VASP, 5 runs (152 atoms): 1,686 to 14,511 s each on 16 vCPUs (AMD EPYC).", "single points in r²SCAN+rVV10, in VASP, 10 runs (150 atoms): 184 to 304 s each on 16 vCPUs (AMD EPYC, Intel Xeon).", "r²SCAN+rVV10 vibrations of the gas in the held film, in VASP, 10 runs (152 atoms): 1,270 to 6,339 s each on 16 vCPUs (AMD EPYC, Intel Xeon)."]}